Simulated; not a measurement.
{"formula": "Y4TeSe3", "space_group": "Pm-3m", "property": "electric field gradients and quadrupole couplings", "method": {"name": "r²SCAN+rVV10", "program": "dft", "known_error": "In our tests on 74 crystals, 83 quadrupole couplings of various elements lay typically 10% from the measured ones, and within 25% four times in five, though small ones can be far off."}, "notes": ["The gradients are for atoms at rest. Vzz is the tensor's principal value of largest size. A site's number counts its element's sites in the structure's order.", "Spin–orbit coupling is left out, which can move the gradients at and beside Te. In our tests it moved some heavy elements' by next to nothing, and Bi's in Bi₂Se₃ by over half."], "caution": "Some of these results are doubtful; see the notes after them.", "values": {"sites": {"Y1": {"Vzz_1e21_V_per_m2": 0.0}, "Y2": {"Vzz_1e21_V_per_m2": -2.78, "asymmetry": 0.0}, "Te": {"Vzz_1e21_V_per_m2": 0.0}, "Se": {"Vzz_1e21_V_per_m2": 0.54, "asymmetry": 0.0, "Vzz_axis": "along ⟨100⟩ (towards a neighbouring Y)"}}}, "structure": {"cell": {"a": 5.853}, "sites": [["Y", "1a", 0, 0, 0], ["Y", "3c", 0, 0.5, 0.5], ["Te", "1b", 0.5, 0.5, 0.5], ["Se", "3d", 0.5, 0, 0]], "relaxed_in": "r²SCAN+rVV10", "starting_structure": "a calculated one from the Alexandria database"}, "ground_state": {"method": "r²SCAN+rVV10", "program": "dft", "energy_above_hull_meV_per_atom": 80, "magnetic_order": "none"}, "notes_on_the_results": {"notes": ["At Se, a coarser mesh of k-points changes the gradient by 19%.", "Among the atoms of Se, Vzz lies along 3 different directions.", "By Löwdin's projections, Se's p orbital along the axis of Vzz holds 1.57 electrons, and the two across it 1.57 each on average. These counts move charge from anions to cations, so they compare only between sites with like neighbours, and to about 0.03 electron. In our tests an imbalance of under 0.2 electron followed the gradient poorly.", "At Y2, a coarser mesh of k-points may change the gradient by up to a quarter, or by 0.04 × 10²¹ V/m² where it is small.", "The remaining notes are on the crystal's structure and ground state.", "Another structure of this formula, one from Alexandria in space group P6_3/mmc, lies 74 meV per atom below the crystal."]}, "run_times": {"this_property": ["r²SCAN+rVV10 single point with electric field gradients (8 atoms, 2,048 k-points): 5 s on 16 vCPUs (AMD EPYC).", "r²SCAN+rVV10 single point with electric field gradients (8 atoms, 11×11×11 k-mesh): 18 s on 4 vCPUs (Intel Xeon).", "r²SCAN+rVV10 single point (8 atoms, 500 k-points): 9 s on 4 vCPUs (AMD EPYC).", "Together these used 3.1 vCPU-minutes."]}}